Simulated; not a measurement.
{"formula": "Sr(PF6)Cl", "space_group": "R3m", "property": "relaxed structure and formation energy", "method": {"name": "r²SCAN", "program": "dft", "known_error": "On oxides and halides in our tests, it missed measured formation enthalpies by 0.07 eV per atom and volumes by 1% on average. Its competing phases and elements may have used any of our builds. Put on one zero, their energies agreed within 0.13 meV per atom in nine of ten, but about one magnetic run in fifty ended in another state."}, "notes": ["A learned potential took the relaxation's first steps, and DFT finished it. No distortion of lower symmetry was looked for, except any that an order of spins or orbitals brings, so the crystal may be unstable against one.", "The hull is built from a list of measured and predicted phases of these elements, in the same method. Most of those were relaxed by a learned potential and then loosely by DFT, which in a few left the potential's cell as it was.", "A label such as F1 counts that element's sites, in the structure's order.", "The gap of a halide in r²SCAN is typically 25 to 35% too narrow, by our tests."], "values": {"formation_energy_eV_per_atom": -3.074, "energy_above_hull_meV_per_atom": 35, "cohesive_energy_eV_per_atom": 4.38, "band_gap_eV": 6.13, "gap_is_direct": false, "least_direct_gap_eV": 6.17, "density_g_per_cm3": 3.12, "volume_Å3_per_atom": 15.83, "magnetic_order": "none", "dimensions_of_bonding": 3, "is_polar": true, "nearest_neighbours_Å": {"P–F": 1.61, "Sr–F": 2.56, "Sr–Cl": 2.98}, "neighbours": {"Sr": "6 F (3 at 2.56 and 3 at 2.71 Å) and 3 Cl at 2.98 Å", "P": "6 F (3 at 1.61 and 3 at 1.62 Å)", "Cl": "3 Sr at 2.98 Å", "F1": "1 P at 1.61 Å and 1 Sr at 2.71 Å", "F2": "1 P at 1.62 Å and 1 Sr at 2.56 Å"}, "shortest_distances_of_other_pairs_Å": {"Sr–P": 3.32}, "lowest_mixture_of_other_formulas": [{"formula": "Sr(PF6)2", "space_group": "P-4m2", "share_of_atoms": 0.833, "formation_energy_eV_per_atom": -3.116, "structure_is_by_analogy": true}, {"formula": "SrCl2", "space_group": "Fm-3m", "share_of_atoms": 0.167, "formation_energy_eV_per_atom": -2.853, "structure_is_from": "the Materials Project"}], "energy_above_that_mixture_meV_per_atom": -2}, "structure": {"cell": {"a": 5.149, "c": 18.612}, "sites": [["Sr", "3a", 0, 0, 0], ["P", "3a", 0, 0, 0.1781], ["Cl", "3a", 0, 0, 0.6758], ["F", "9b", 0.1467, 0.8533, 0.1276], ["F", "9b", 0.1857, 0.8143, 0.8953]], "relaxed_in": "r²SCAN", "before_relaxation": {"source": "a calculated one from the Alexandria database", "space_group": "Cm", "cell": {"a": 8.986, "b": 5.223, "c": 6.948, "beta": 114.73}, "sites": [["Sr", "2a", 0, 0, 0], ["P", "2a", 0.1835, 0, 0.5348], ["Cl", "2a", 0.6767, 0, 0.0276], ["F", "2a", 0.0916, 0, 0.695], ["F", "2a", 0.2747, 0, 0.3749], ["F", "4b", 0.0578, 0.2196, 0.3882], ["F", "4b", 0.3093, 0.2211, 0.6813]]}}, "notes_on_the_results": {"notes": ["The crystal's relaxation began in space group Cm with 9 atoms in the primitive cell, and ended within 0.03 Å of the higher symmetry of space group R3m.", "Through its 3 Cl and 6 F, Sr shares a face with 1 P, and corners with 6 Sr and 3 P. Through its 6 F, P shares a face with 1 Sr, and corners with 3 Sr.", "The formation energy is relative to fcc Sr (ferromagnetic in r²SCAN, unlike the real metal; the moments lower that metal by about 8 meV per Sr atom), black P (measured enthalpies usually start from red P or else from white P, which lies higher), Cl₂ molecules and F₂ molecules.", "The crystal lies 35 meV per atom above another structure of this formula, one from our own calculations in space group Pnma. That structure has a formation energy of −3.109 eV per atom and 15.0 Å³ per atom, and is listed with 36 atoms in its primitive cell. On its own mesh of k-points, that structure's gap is 6.5 eV in r²SCAN.", "No moments survive from a start with parallel spins.", "The band gap is indirect, from the zone-boundary point k = (0, 0.5, 1) to Γ. The least direct gap lies at Γ. Here k is in the reciprocal axes of the conventional cell."]}, "run_times": {"relaxation_and_ground_state": ["The learned potential PET-MAD, first guess at the structure, which DFT may not use (9 atoms): 14 s on 4 vCPUs (AMD EPYC).", "r²SCAN single point (9 atoms, 75 k-points, spin-polarised): 14 s on 4 vCPUs (Intel Xeon).", "r²SCAN relaxation (9 atoms, 75 k-points, 8 steps): 13 s on 4 vCPUs (AMD EPYC).", "r²SCAN relaxation (9 atoms, 245 k-points, 2 steps): 7 s on 16 vCPUs (Intel Xeon).", "r²SCAN single point with band energies, 2 runs (9 atoms, 75 k-points): 9 s (bands at 17 k-points) and 18 s (bands at 115 k-points) on 4 vCPUs (AMD EPYC).", "Together these used 6.4 vCPU-minutes."]}}